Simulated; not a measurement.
{"formula": "RbCrO3Cl", "space_group": "P2_1/c", "property": "relaxed structure and formation energy", "method": {"name": "r²SCAN", "program": "dft", "known_error": "On oxides and halides in our tests, it missed measured formation enthalpies by 0.07 eV per atom and volumes by 1% on average. Its competing phases and elements may have used one too. Put on one zero, their energies agreed within 0.13 meV per atom in nine of ten, but about one magnetic run in fifty ended in another state."}, "notes": ["The hull is built from a list of measured and predicted phases of these elements, in the same method. Most of those were relaxed by a learned potential and then loosely by DFT, which in a few left the potential's cell as it was.", "In our tests the cohesive energies of 22 transition metals missed by 0.4 eV per atom on average, and a compound carries its elements' errors in proportion.", "A label such as O1 counts that element's sites, in the structure's order.", "The formation energy is relative to bcc Rb, antiferromagnetic bcc Cr, Cl₂ molecules and O₂ molecules.", "Our list of phases has no other structure of this formula, so none was compared.", "In a chromate or an alkali metal's vanadate, the gap in r²SCAN can be too wide, as four were by 15 to 23% in our tests."], "values": {"formation_energy_eV_per_atom": -1.885, "energy_above_hull_meV_per_atom": 5, "cohesive_energy_eV_per_atom": 4.23, "band_gap_eV": 3.13, "gap_is_direct": false, "least_direct_gap_eV": 3.15, "density_g_per_cm3": 3.0, "volume_Å3_per_atom": 20.37, "magnetic_order": "none", "dimensions_of_bonding": 3, "is_polar": false, "nearest_neighbours_Å": {"Cr–O": 1.6, "Cr–Cl": 2.17, "Rb–O": 2.92}, "neighbours": {"Rb": "8 O at 2.92 to 3.35 Å, 3 Cl (1 at 3.52, 1 at 3.56 and 1 at 3.75 Å) and 1 Cr at 3.68 Å", "Cr": "3 O at 1.60 Å and 1 Cl at 2.17 Å [CrO₃Cl tetrahedron]", "Cl": "1 Cr at 2.17 Å and 3 Rb (1 at 3.52, 1 at 3.56 and 1 at 3.75 Å)", "O1": "1 Cr at 1.60 Å and 3 Rb (1 at 2.94, 1 at 3.01 and 1 at 3.02 Å)", "O2": "1 Cr at 1.60 Å and 3 Rb (1 at 2.98, 1 at 3.07 and 1 at 3.35 Å)", "O3": "1 Cr at 1.60 Å and 2 Rb at 2.92 and 3.03 Å"}, "lowest_mixture_of_other_formulas": [{"formula": "RbCr3O8", "space_group": "C2/m", "share_of_atoms": 0.4, "formation_energy_eV_per_atom": -2.067, "structure_is_from": "the Materials Project"}, {"formula": "Rb2Cr2O7", "space_group": "C2/c", "share_of_atoms": 0.367, "formation_energy_eV_per_atom": -2.033, "structure_is_from": "the Materials Project"}, {"formula": "RbCl3", "space_group": "Pnma", "share_of_atoms": 0.2, "formation_energy_eV_per_atom": -1.22, "structure_is_by_analogy": true}, {"formula": "RbCl", "space_group": "Fm-3m", "share_of_atoms": 0.033, "formation_energy_eV_per_atom": -2.225, "structure_is_from": "the Materials Project"}], "energy_above_that_mixture_meV_per_atom": 5}, "measured": ["Measured at an unlisted temperature: a = 7.857 Å, b = 7.711 Å, c = 8.055 Å and β = 90.43° (Journal of Crystal and Molecular Structure 4, 149, 1974; COD 1521041). The relaxed volume is 0.2% larger. In the measured cell, the relaxed fractional coordinates put every atom within 0.14 Å of its measured place. One Rb atom's 3 nearest Cl in the measured crystal lie at a mean of 3.48 Å, and in the relaxed one the same atoms lie at a mean of 3.61 Å. Either the calculation or the measurement may be at fault, since published coordinates are often much less sure than the cell.", "Measured: volume 20.33 Å³/atom (diffraction)."], "structure": {"cell": {"a": 8.038, "b": 7.583, "c": 8.023, "beta": 90.9}, "sites": [["Rb", "4e", 0.1833, 0.1446, 0.1353], ["Cr", "4e", 0.2223, 0.6275, 0.1299], ["Cl", "4e", 0.4521, 0.7213, 0.6411], ["O", "4e", 0.0718, 0.7341, 0.6178], ["O", "4e", 0.2072, 0.5113, 0.2953], ["O", "4e", 0.2233, 0.5011, 0.9707]], "relaxed_in": "r²SCAN", "before_relaxation": {"source": "a measured one from the Crystallography Open Database", "space_group": "P2_1/c", "cell": {"a": 7.857, "b": 7.711, "c": 8.055, "beta": 90.43}, "sites": [["Rb", "4e", 0.1999, 0.1411, 0.1314], ["Cr", "4e", 0.2191, 0.6272, 0.125], ["Cl", "4e", 0.4529, 0.7199, 0.638], ["O", "4e", 0.0663, 0.7367, 0.6125], ["O", "4e", 0.2023, 0.5144, 0.2891], ["O", "4e", 0.2246, 0.5049, 0.9676]]}}, "notes_on_the_results": {"notes": ["DFT reaches this structure both by itself and after a learned potential has taken the relaxation's first steps. No distortion of lower symmetry was looked for, except any that an order of spins or orbitals brings, so the crystal may be unstable against one.", "No moments survive from a start with parallel spins.", "The band gap is indirect, from the zone-boundary point k = (0, 0.5, 0) to the zone-boundary point k = (0.5, 0, 0). The least direct gap lies at the zone-boundary point k = (0.5, 0, 0). Here k is in the reciprocal axes of the conventional cell."]}, "run_times": {"relaxation_and_ground_state": ["The learned potential PET-OMat, first guess at the structure, which DFT may not use (24 atoms): 10 s on 4 vCPUs (AMD EPYC).", "r²SCAN single point, 3 runs (24 atoms): from 11 s to 15 s (both of those: 3×3×3 k-mesh, spin-polarised) on 16 vCPUs (AMD EPYC), summing to 39 s.", "r²SCAN relaxation, 3 runs (24 atoms): from 11 s (3×3×3 k-mesh, 2 steps) to 18 s (3×3×3 k-mesh, 7 steps) on 16 vCPUs (AMD EPYC), summing to 40 s.", "r²SCAN single point with band energies, 2 runs (24 atoms, 3×3×3 k-mesh): 12 s (bands at 44 k-points) and 17 s (bands at 66 k-points) on 16 vCPUs (AMD EPYC).", "Together these used 29 vCPU-minutes."]}}